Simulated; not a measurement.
{"formula": "Ti3Cu4Si2", "space_group": "P-62m", "property": "Bader charges", "method": {"name": "r²SCAN, with Bader's analysis of the density", "program": "our DFT code", "known_error": "In our tests on over 100 crystals, our DFT code's and VASP's mean charges of an element differed by 0.01 e in the median, and by about 0.3 e at most, in perchlorates, where our DFT code's match a calculation with all the electrons."}, "notes": ["Sites are numbered by element in the order of the structure's list, and are given only where an element's atoms differ by 0.05 e or more.", "A Bader charge is not an oxidation state: in a salt it's usually smaller, and in an alloy it also counts how the atoms share the space.", "Our own script averages the atoms' charges, and gives any maximum of the density on a bond between two like atoms of a non-metal or metalloid to those atoms.", "Electrons between the atoms, as in an electride, count as an atom's unless the density has a maximum there."], "values": {"mean_charges_e": {"Ti": 1.39, "Cu": -0.53, "Si": -1.02}, "charges_of_unlike_sites_e": {"Cu1": -0.59, "Cu2": -0.52}, "mean_basin_volumes_Å3": {"Ti": 10.4, "Cu": 13.7, "Si": 17.7}}, "structure": {"cell": {"a": 6.063, "c": 3.816}, "sites": [["Ti", "3f", 0.417, 0, 0], ["Cu", "1a", 0, 0, 0], ["Cu", "3g", 0.7523, 0, 0.5], ["Si", "2d", "1/3", "2/3", 0.5]], "relaxed_in": "r²SCAN", "starting_structure": "a calculated one from the Alexandria database"}, "ground_state": {"method": "r²SCAN", "program": "our DFT code", "energy_above_hull_meV_per_atom": 9, "magnetic_order": "none"}, "run_times": {"this_property": ["Our DFT code, r²SCAN single point with Bader charges (9 atoms, 832 k-points): 33 s on 4 vCPUs (AMD EPYC)."]}}